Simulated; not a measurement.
{"formula": "BaGa7", "space_group": "C2/m", "property": "orbital make-up of the electronic states", "method": {"name": "r²SCAN, with Löwdin's projections of the states", "program": "our DFT code", "known_error": "In our tests on 61 crystals, our DFT code and VASP agreed within 0.05 eV on a centre and 1 point on a share nine times in ten, but another choice of orbitals often changes a share by 10 to 60% of itself, and typically moves a centre by 0.1 eV, or by 0.3 for an early metal's d and 0.7 for a metal's p."}, "notes": ["Our DFT code projects the states on free atoms' orbitals, made orthogonal by Löwdin's method, and our own script averages over energy, so counts and shares are approximate.", "A shell's centre is the mean energy of the middle 80% of its filled states, over all its element's atoms, and its marks are the means around their 10% and 90% points. Its count includes its share of the bonds, so a formally empty shell has one too.", "Energies are from the Fermi level, and states are counted down to −17 eV. A shell may have gaps between its marks, so its centre is a mean and needn't be a level. Weight in a distant band can pull a mark far out, and the centre too.", "Densities of states are of both spins, and are converged to about 5%, except beside narrow peaks and in dips. Those at the Fermi level are averaged over about 0.1 eV, so beside a steep edge they take in its tail.", "The rest of the states lies in shells that aren't named, such as most elements' outer s, or in no orbital, as between the atoms. Most metals' empty p shells aren't projected on, so their neighbours' counts and shares take in part of that weight.", "The empty d shell of Ba is projected on for the shares, and not for the counts.", "The d shell of Ba is wide enough to take in part of the neighbours' states, so its weight at the Fermi level can be too high.", "These states are calculated without spin–orbit coupling, which would split Ba 5p."], "structure": {"cell": {"a": 10.832, "b": 6.975, "c": 5.029, "beta": 113.71}, "sites": [["Ba", "2a", 0, 0, 0], ["Ga", "2b", 0, 0.5, 0], ["Ga", "4i", 0.2576, 0, 0.7258], ["Ga", "8j", 0.1322, 0.3186, 0.6428]], "relaxed_in": "r²SCAN", "starting_structure": "a calculated one from the Alexandria database"}, "values": {"filled_shells": {"Ba 5p": {"electrons_per_atom": 5.9, "centre_eV": -14.22, "lower_mark_eV": -14.3, "upper_mark_eV": -13.4}, "Ga 4s": {"electrons_per_atom": 1.1, "centre_eV": -6.36, "lower_mark_eV": -10.1, "upper_mark_eV": -2.0}, "Ga 4p": {"electrons_per_atom": 2.1, "centre_eV": -3.75, "lower_mark_eV": -9.0, "upper_mark_eV": -0.8}}, "states_at_the_fermi_level_per_eV_per_atom": 0.25, "mean_states_per_eV_per_atom_in_ranges_from_the_fermi_level": {"−1.5 to 0 eV": 0.32, "−0.3 to 0 eV": 0.26, "0 to 0.3 eV": 0.28, "0 to 1.5 eV": 0.44}, "shares_at_the_fermi_level_percent": {"Ga 4p": 59, "Ga 4s": 25, "Ba 5d": 13, "the rest": 3}, "states_at_the_fermi_level_per_eV_per_atom_of_its_element": {"Ba 5d": 0.26, "Ga 4s": 0.071, "Ga 4p": 0.17}}, "ground_state": {"method": "r²SCAN", "program": "our DFT code", "energy_above_hull_meV_per_atom": 107, "magnetic_order": "none"}, "notes_on_the_results": {"notes": ["Within 1.5 eV of the Fermi level the density of states, per eV and atom and averaged over about 0.1 eV, is highest (0.51) at +0.75 eV. Within 1.5 eV of the Fermi level it is lowest (0.23) at −0.05 eV."]}, "run_times": {"this_property": ["Our DFT code, r²SCAN single point with density of states, 2 runs (8 atoms, 288 k-points, 2,016-point k-mesh for the density of states): 32 to 34 s each on 16 vCPUs (AMD EPYC).", "Of these, the runs added for the analysis of the shells (methods run: r²SCAN) used 9.1 vCPU-minutes.", "Of these, the runs added for the analysis of the Fermi level (methods run: r²SCAN) used 8.5 vCPU-minutes.", "A calculation may also rest on runs that weren't added for it."]}}